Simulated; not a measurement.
{"film": "amorphous In–Al oxide (In:Al = 2:1)", "defect": "one H in an oxygen vacancy", "method": "Plane-wave PAW DFT in our DFT code, at the one k-point (¼, ¼, ¼) and at the film's own fixed lattice. r²SCAN found the structures, with the middle of a smooth cutoff at 330 eV in the searches and then at 540 eV. HSE06, DD-PBE0 and HISS are single points at those structures, at 510 eV. DD-PBE0 has 1/ε∞ = 0.284 of exact exchange, by the film's calculated ε∞, and HISS is a double range-separated hybrid. An even number of electrons was relaxed without spin, and then tested for a lower magnetic state in r²SCAN, but in the hybrids only at saddles with a narrow gap. \"HSE06, relaxed\" is no single point, but has each structure converged again in HSE06. At each charge DFT relaxed starting structures about the site, and for a full shell that stayed there a learned potential proposed more. The lowest form at the site was taken, which needn't be the lowest in the cell. Where hops were searched, it then settled, step by step, into any lower minimum that it reaches with its electrons kept, either over less than 0.2 eV or, if that minimum is no hop away, by a way no higher than its lowest hop. Values are for the settled form unless they say otherwise. Only forms with the H on metal were searched, and a hydroxyl beside trapped electrons may lie lower, as one did by 1.1 eV in r²SCAN in a cell of amorphous SnO₂. Further electrons count as the defect's if a metal within 4.2 Å of the H has a good share of them, so their trap may be a new bond beside it. Some starts at −1 moved metals, an O or the H by 1 to 3 Å to make room for one, and how fast such a form arises is unknown. The learned potential followed up only the first round of those starts, and only where that gave a new or lower form. A formation energy has the Fermi level at the conduction edge, counts O from ½O₂ and H from ½H₂ at rest, and has Kumagai and Oba's correction for a charge's images. A level (q/q′) is the Fermi level at which those charges tie. Levels are counted from the same method's conduction edge in the perfect cell, with its atoms at rest, so a negative one is in the gap and a positive one in the band. A hop moves an O or H by over 1.5 Å to another site, or changes what an H is bonded to. It keeps any trapped electrons at every minimum and saddle on its way, and in r²SCAN has a barrier back of at least 0.15 eV. Its barrier is r²SCAN's highest saddle over the start, with no zero-point energy or correction for images. Where it has several, those within 0.1 eV of that one were tested too, and some lower ones, as where its prefactor is large. Its rate adds the waiting time over any of them that lengthens the wait by a quarter or more in some method. An untested one may still be the slowest. A rate is along that one way, and counts no time in any minimum but the start. A hop's end may fall further. A single hop may be undone, so these aren't the activation energies of diffusion. Rates are from harmonic transition-state theory with quantum modes and no thermal expansion, times Skodje and Truhlar's tunnelling factor for a parabolic barrier. A prefactor is one saddle's rate divided by exp(−barrier/kT), so it includes the zero-point energy, which the barrier leaves out. Every method's rate has r²SCAN's prefactor, in which any other mode within 15 cm⁻¹ of zero counts as 15. A site that has no such form, as one that traps nothing, has no value. A hop is a site's lowest of its sort in r²SCAN, even where the defect would sooner ionise. A site has no value where none of that sort was converged, and may have none where its search suggests a lower one, so those that have one needn't be typical. Nor has it one in a method in which the hop is shallow, with a filled level at its start or a counted saddle over the conduction edge or within 0.3 eV of it. Two sites of a cell that give the same values, as where they lead to one form, count once. Each quantity is over the sites that have it in all the methods shown, and a method that lacks over a fifth of its sites isn't shown. Sites are grouped by the metals about the vacant site, the hydroxyl's O or the hydride, and for a level about the O that was taken out.", "film's_making": "The film is modelled by 6 cubic and periodic cells of 150 atoms, with no surface and no hydrogen of their own. They're fully oxidised (In at +3, Al at +3), so no cation dopes them, and they have no carriers. A learned potential cooled each from a melt, at 30 K/ps from 1,900 to 700 K, at no pressure. Its cations began mixed at random, and cells so small can't show whether they would separate. r²SCAN relaxed the cells to zero pressure, though a cube keeps a shear stress, mostly of 1 to 2 GPa, and aged them: it put a vacancy (neutral, and +2) or a proton at each O, or a hydride beside each metal atom, relaxed, undid that and relaxed again, and kept forms that were over 0.04 eV lower with no O–O or metal–metal bond. A wider search can still find lower ones. A sputtered or ALD film isn't made so, and its structure may differ.", "known_errors": {"levels": "A random sample of defects was repeated, across some tens of amorphous oxides of In or Sn with various other cations. At the same structures, 34 r²SCAN levels differed in VASP by 0.03 eV, and 70 formation energies by 0.05 (root mean squares; 2 and 4% of the gap). From each method's conduction edge, 136 levels lay on average 0.53 eV higher in r²SCAN than in the RPA with G₀W₀'s edge, and 0.38 higher in HSE06 (20 and 14% of G₀W₀'s gap). DD-PBE0's and HISS's differed from the RPA's by 2 and 4% of it (root mean squares), though their gaps are 19 and 23% wider. None of those was a one-electron level, or that of a hydroxyl's own search. The following tests are of the same methods in amorphous In–Ga–Zn oxides, and not in this film. At 34 sites r²SCAN's search was repeated with twice the effort and another seed. Of their 60 forms, 49 kept their energy within 0.05 eV. Seven came out lower, by up to 0.4 eV (about 30% of r²SCAN's gap), and four higher, by up to 0.75. Forms in five compositions were relaxed again in cells eight times as large, in r²SCAN at the lower cutoff and with no new search. Some bare vacancies then gave their electrons to the band, and fell by 0.4 to 1.5 eV (30% of r²SCAN's gap or more), so the small cell can hold forms that a film wouldn't. They were all three neutral ones whose filled level lay within 0.3 eV of the conduction edge, three of 13 from there to 0.7, and seven of nine at +1 within 0.6, but none of 13 deeper forms. With electrons kept at the defect, 39 levels moved by 0.05 eV (root mean square; 4% of that gap), and 81 formation energies by 0.06, but 20 others, in which more than five atoms move over 0.5 Å, by 0.18 (15%). Those tests were made before starts that rearrange the film were added at −1. With about twice the starts, that form's energy then stayed within 0.05 eV at 11 of 16 sites, fell at two, by up to 0.7 eV (about half of r²SCAN's gap), and rose at three, by up to 0.5. In cells eight times as large, 20 forms with two electrons trapped beside one H were relaxed again too. Five of the nine whose filled level lay over r²SCAN's conduction edge or within 0.3 eV of it gave them to the band, but none of 11 deeper ones. With their electrons kept, their levels moved by 0.05 eV (root mean square; 3% of r²SCAN's gap).", "hops": "A random sample of defects was repeated, across some tens of amorphous oxides of In or Sn with various other cations. At the same structures, 55 r²SCAN barriers differed in VASP by 0.04 eV (root mean square; 5% of their mean). Against the RPA at the same structures, 227 barriers differed by 14% of their mean in r²SCAN, 8% in HSE06, 7% in DD-PBE0 and 18% in HISS (root mean squares). On average r²SCAN's were 7% lower, and HISS's 7% higher. The following tests are of the same methods in amorphous In–Ga–Zn oxides, and not in this film. At 34 sites r²SCAN's search was repeated with twice the effort and another seed. Of their 50 lowest barriers, 37 stayed within 0.05 eV. The rest moved by a median of 24%, and three several-fold, mostly as the defect began in another form. At the full cutoff and with opposite finite differences, 12 hops' r²SCAN prefactors moved by 0.08 of a decade (root mean square; 20%), but the harmonic approximation itself wasn't tested. Converged again in cells eight times as large, in r²SCAN at the lower cutoff, 61 barriers moved by 0.10 eV (root mean square; 12% of their mean), and most where the defect rearranges the film widely. Nine more had saddles whose filled level lay over r²SCAN's conduction edge or within 0.3 eV of it, and at least four of those ionised. Even with their electrons kept at the defect, the nine fell by 25% on average (17% in HSE06 at those structures), and two by over 75%."}, "lab_check": {"levels": "Nothing that this method gives for defects in this film has been checked against measurements. Against six measured amorphous oxides with Sn or Mg, HSE06's gaps were on average 31% too narrow, and HISS's and DD-PBE0's 12 and 15% off (root mean squares). What follows is of the same method in oxides of In, Ga and Zn alone. We found no measured thermodynamic level or formation energy of this defect in an amorphous film, so those and their trends with composition are unchecked. In crystalline ZnO, r²SCAN makes H on an O site a shallow donor, as is observed. Five of hydrogen's harmonic wavenumbers in crystalline ZnO and In₂O₃ were 5.3% from measured ones in r²SCAN (root mean square, with the stretches' anharmonicity taken out), which just misses our bar of 5%. This defect's two were 8% low and 5% high. HSE06's gap of amorphous InGaZnO₄ is 21% under measured ones, and DD-PBE0's and HISS's are 8 to 9% over.", "hops": "Nothing that this method gives for defects in this film has been checked against measurements. Against six measured amorphous oxides with Sn or Mg, HSE06's gaps were on average 31% too narrow, and HISS's and DD-PBE0's 12 and 15% off (root mean squares). What follows is of the same method in oxides of In, Ga and Zn alone. We found no measured barrier or rate that is known to be this defect's, so these values are unchecked. Models of films' anneals and transistors' drift that were built on like calculations have missed their tests against measurements."}, "density_g/cm³": 5.73, "sites": "6 in 6 cells, each chosen at random, apart from its cell's others", "the level (+1/−1) from the conduction edge, in eV": {"sites": 6, "note": "At 3 of those 6 sites it rests on a form that is shallow in r²SCAN, with a filled level over the conduction edge or within 0.3 eV of it, and half or more of such forms ionised in a larger cell of an In–Ga–Zn oxide."}, "the level (+1/−1) from the conduction edge once each charge has made the most downhill of its lowest few hops, if any, in eV": {"sites": 6, "note": "At 3 of those 6 sites it rests on a form that is shallow in r²SCAN, with a filled level over the conduction edge or within 0.3 eV of it, and half or more of such forms ionised in a larger cell of an In–Ga–Zn oxide."}, "the formation energy at charge +1, in eV": {"sites": 6}, "the formation energy at charge −1, in eV": {"sites": 6, "note": "At 3 of those 6 sites it rests on a form that is shallow in r²SCAN, with a filled level over the conduction edge or within 0.3 eV of it, and half or more of such forms ionised in a larger cell of an In–Ga–Zn oxide."}, "the trapped electrons' Kohn–Sham level, where it's the highest filled one, at charge −1, from the conduction edge, in eV": {"sites": 6, "note": "It leaves out any site whose level is buried in the valence band in one of these methods, and so may be too shallow. At 3 of those 6 sites it rests on a form that is shallow in r²SCAN, with a filled level over the conduction edge or within 0.3 eV of it, and half or more of such forms ionised in a larger cell of an In–Ga–Zn oxide."}, "the energy of filling the same site's vacancy from H₂, from charge 0 to +1, for each H and with electrons at the conduction edge, in eV": {"sites": 4}, "the energy of filling the same site's vacancy from H₂, from charge +2 to +1, for each H and with electrons at the conduction edge, in eV": {"sites": 5}, "the barrier of the lowest hop found at charge +1 (from H on metal to a hydroxyl), in eV": {"sites": 5}, "log10 of the rate per second of the lowest hop found at charge +1 (from H on metal to a hydroxyl), at 100 °C": {"sites": 5}, "log10 of the rate per second of the lowest hop found at charge +1 (from H on metal to a hydroxyl), at 250 °C": {"sites": 5}, "log10 of the rate per second of the lowest hop found at charge +1 (from H on metal to a hydroxyl), at 400 °C": {"sites": 5}, "the barrier of the lowest hop found at charge +1 (H moves among the metals), in eV": {"sites": 6, "note": "In r²SCAN the defect would probably ionise first at 1 of them."}, "log10 of the rate per second of the lowest hop found at charge +1 (H moves among the metals), at 100 °C": {"sites": 6}, "log10 of the rate per second of the lowest hop found at charge +1 (H moves among the metals), at 250 °C": {"sites": 6}, "log10 of the rate per second of the lowest hop found at charge +1 (H moves among the metals), at 400 °C": {"sites": 6}}